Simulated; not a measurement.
{"formula": "K2MnI2Cl2", "space_group": "C2/m", "property": "magnetocrystalline anisotropy and orbital moments", "method": {"name": "r²SCAN with spin–orbit coupling, in the projected form, by second variation", "program": "dft", "known_error": "On insulators with first-row d³ or high-spin d⁵ ions in our tests, it missed the measured anisotropy by up to 0.35 meV per magnetic atom. On eight of those in the DFT code, second variation missed by up to 0.13 meV, which was half of that crystal's measured value, and gave the wrong sign for one with a tiny anisotropy. r²SCAN has no unique form for spins that can tilt. On 60 random magnets with small cells, in the DFT code but with older PAW data and coarser k-meshes, the spin–orbit part in its multicollinear form, which we trust less, differed from the projected form's by a median of 21%, and had the other sign for 6. In the projected form, second variation came within 10% of self-consistent runs for 56 of the 58 of those that had both."}, "notes": ["Spin–orbit coupling is added to the collinear state by second variation. In r²SCAN the spin moments within atomic spheres are Mn ±4.32 μB. This calculation leaves out the U, so its moments and gap differ from the ground state's. Without spin–orbit coupling, and on a rough k-mesh, the gap is about 3.2 eV.", "None of the insulators with first-row d³ or high-spin d⁵ ions that we set against measurement had a measured anisotropy over 0.3 meV per magnetic atom. Where the calculated one was larger, PBE and r²SCAN have differed by as much as a factor of two or three.", "The anisotropy is for 0 K, and includes the dipolar energy. We haven't tested the orbital moments against measurements.", "The remaining notes are on the crystal's structure and ground state.", "In our tests on five chlorides and bromides, the gap in r²SCAN with a U was up to 1.5 eV too narrow.", "With spin–orbit coupling a gap in r²SCAN+U+rVV10 is usually too narrow, so it needn't be nearer the real one than the gap without.", "r²SCAN+U+rVV10 can choose the wrong magnetic order, or give one to a crystal that really has none."], "structure": {"cell": {"a": 14.713, "b": 4.412, "c": 8.191, "beta": 120.56}, "sites": [["K", "4i", 0.1647, 0, 0.6955], ["Mn", "2a", 0, 0, 0], ["I", "4i", 0.4552, 0, 0.7086], ["Cl", "4i", 0.1809, 0, 0.0884]], "relaxed_in": "r²SCAN+U+rVV10 (U = 1.7 eV on Mn)", "starting_structure": "a calculated one from the Alexandria database"}, "values": {"anisotropy_constant_MJ_per_m3": 0.22, "anisotropy_energy_meV_per_magnetic_atom": 0.31, "easy_axis": "[1 −0.01 0.54]", "hard_axis": "[0 1 −0.01]", "direction_is_clear_of_the_known_error": false, "orbital_moments_μB": {"spins along [1 −0.01 0.54]": {"Mn": 0.02}, "spins along [0.14 0.03 1]": {"Mn": 0.01}}}, "ground_state": {"method": "r²SCAN+U+rVV10", "program": "dft", "energy_above_hull_meV_per_atom": 42, "magnetic_order": "antiferromagnetic"}, "notes_on_the_results": {"notes": ["In the calculated order, spins are opposed in all of the Mn–Mn pairs at 4.41 Å. The real crystal's pattern can be another.", "The easiest direction comes out as [1 −0.01 0.54]. Spins along [0.14 0.03 1] cost 0.311 meV per magnetic atom more, and along [0 1 −0.01], the hardest, 0.371. The barrier between the first two is K = 0.218 MJ/m³, to within about 0.002 from the k-points and their smearing. In our tests on insulators semilocal functionals have missed by as much as this K, so which direction is easiest is in some doubt. The order has less symmetry than the crystal, and this is for the domain whose spins are reversed by the shortest step along [110] and kept by that along [1 −1 0].", "In meV per magnetic atom, the energy along [0.14 0.03 1] less that along [1 −0.01 0.54] is made of +0.304 from spin–orbit coupling in second variation and +0.007 from the dipolar fields between the atoms (without a sample's shape). Half the change in each element's spin–orbit energy is K +0.001, Mn +0.145, I +0.194, Cl −0.050. That splits what two elements cause together equally between them, and would add up to the first part if second order were exact.", "Orbital moments are means over a site's atoms, projected on orthogonalised (Löwdin) atomic orbitals, in second variation, and positive where parallel to the atom's spin.", "The dipolar part is summed over the spin density of the run without spin–orbit coupling. It leaves out each atom's field on itself, taking an atom to be all the points that lie nearest to it. With touching spheres as the atoms, it would be −0.004 meV per magnetic atom, in place of +0.007.", "In its projected form, r²SCAN sees the spin density only along the direction that is being tested, so a tilt of the spins away from that direction has no exchange field.", "The finest k-mesh has 216 points, with a smearing of 0.05 eV. The directions are compared by their free energies at that smearing. The PAW data and the cutoff, of 528 eV, are the defaults of the DFT code."]}, "run_times": {"this_property": ["r²SCAN single point (14 atoms, 3×3×3 k-mesh, spin-polarised): 20 s on 4 vCPUs (Intel Xeon).", "NumPy and SciPy, dipolar sum over the spin density: 11 s on 4 vCPUs (Intel Xeon).", "r²SCAN single point with force-theorem magnetic anisotropy, continued from the converged state (14 atoms, 3×3×3 k-mesh, 6×6×6 k-mesh for the non-self-consistent bands, spin-polarised): 4.6 min on 4 vCPUs (Intel Xeon).", "Together these used 21 vCPU-minutes."]}}